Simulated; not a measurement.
{"material": "A free film of tetragonal (P4₂/nmc) ZrO2 with (100) faces, 8 layers of cations thick, at its crystal's own lattice, with 4 × (H2O taken up) on each face of the cell", "series": ["A free film of tetragonal (P4₂/nmc) ZrO2 with (100) faces, 8 layers of cations thick, at its crystal's own lattice, with both faces ended alike. What changes is the ending.", "A free film of a compound in the phase tetragonal (P4₂/nmc) with (100) faces, 8 layers of cations thick, at its crystal's own lattice, with 4 × (H2O taken up) on each face of the cell. What changes is the compound.", "A free film of ZrO2 with faces that come from the fluorite cube's {110}, 8 layers of cations thick, at its crystal's own lattice, with 4 × (H2O taken up) on each face of the cell. What changes is the phase and its face.", "A free film of tetragonal (P4₂/nmc) ZrO2 with (100) faces, 8 layers of cations thick, at its crystal's own lattice, with n × (H2O taken up) on each face of the cell. What changes is the number n."], "method": "Plane-wave PAW DFT in VASP 6.6.1, with static nuclei and a 600 eV cutoff, on a neutral periodic film of Zr16O40H16 with 14 Å of vacuum and a dipole correction. It was cut from the crystal's r²SCAN+rVV10 structure (indexed on a cell of 3.595, 3.595 and 5.204 Å at 90.0°, 90.0° and 90.0°), with a face of 5.204 × 7.189 Å at 90.0°. Energies are on a 2×1 k-mesh that is shifted off Γ. Levels are on a 2×2 one with Γ, which can miss a band's edge, and so are HSE06's energies, as differences from r²SCAN+rVV10's. One-shot HSE06 is HSE06's energy and levels on r²SCAN+rVV10's orbitals, without self-consistency. There is no vibrational energy, substrate or electrode. The learned potential PET-MAD, with an electrostatic term of ours, relaxed 1193 arrangements of a face on 2 cuts of the crystal, with the inside held, and then 64 whole films. It also relaxed 13 starts made from the forms that like films take at another thickness or strain, in a smaller cell or in a like compound. With steps from PET-MAD, r²SCAN+rVV10 relaxed 7 structures, and this is the lowest that keeps the phase. The others ended -0.02, +0.08, +0.08, +0.14, +0.17 and +0.23 eV from it. No larger cell was searched, and no other phase unless this film or a like one fell into it. Every atom was free, with no symmetry. The other functionals' values are single points on that structure and on its crystal's. By our own marks, a film keeps its phase if at most a twentieth of its middle layers' bonds break, as few are new, and as vectors they lie within 0.3 Å of the crystal's on average, and keep 40% of the differences between their lengths. A bond that moves by over 1.2 Å counts as broken.", "known_errors": ["r²SCAN+rVV10's adsorption energies of water, with no vibrations, against 10 heats measured on oxides' powders: 39% off on average (our mark is 25%), and 10 are too large in size; the changes between them are 59% off (mark 50%), and 26 of 33 go the right way. This missed our marks.", "r²SCAN+rVV10's adsorption energies of water and ammonia, with no vibrations, against 6 from thermal desorption off single faces of TiO2 and MgO: 24% off on average (our mark is 25%), and 5 are too large in size; the changes between them are 40% off (mark 50%), and 6 of 6 go the right way. This met our marks.", "r²SCAN+rVV10's surface energies with water, against 7 measured on powders: 62% off on average (our mark is 25%), and 0 are too large in size; the changes between them are 92% off (mark 50%), and 13 of 17 go the right way. This missed our marks.", "The crystals' ionisation energies in HSE06, one-shot or self-consistent, against 9 from photoemission on oxides and GaN: 7% off on average (our mark is 10%), and 3 are too large in size; the changes between them are 71% off (mark 50%), and 24 of 27 go the right way. This missed our marks.", "A search with twice the effort, from another seed, found a lower form, by over 0.02 J/m², in 3 of 34 films with an ending or moved ions that keep their phase. The largest gain was 0.09 J/m², or 8% of their mean surface energy.", "The records give the forms so found, but a film with no such start may have missed as much.", "With hydrogen on the faces, the levels depend on which of several nearly tied arrangements is lowest. In 33 of our first 94 watered films with several forms, those within 0.1 eV of each other differed by over 0.5 eV in the vacuum's step, and by up to 1.9 eV, or 30% of an ionisation energy.", "In PBEsol, Quantum ESPRESSO's energies for each area differ from VASP's by 1.1% on average, in 82 of our bare films.", "On average over the 319 of our bare ZrO2 films that had both, one-shot HSE06 differs from self-consistent HSE06 by 0.2% in the energy for each area, +0.05 eV (+0.6%) in the ionisation energy and +0.12 eV (+2.4%) in the gap."], "doubts": ["Some of these results are doubtful; see the notes after them."], "thickness_at_the_crystal's_density_nm": 1.44, "r²SCAN+rVV10_phase": "Of the 96 bonds that its middle has as cut, it has broken 0, and it has made 0 new. As vectors they lie 0.07 Å from the crystal's, and have 96% of the differences between their lengths. The coordination there is 6.7. So it keeps its phase.", "energies": {"about": "The film's energy over that of its crystal and the gases, for the area of its two faces, so it's their mean. The cell takes up 8 H2O, as free molecules at 0 K.", "surface_energy_J_per_m2": {"r²SCAN+rVV10": -0.483, "r²SCAN": -0.496, "PBEsol": -0.551, "LDA": -0.9, "one-shot HSE06": -0.362}, "the_compound's_usual_phase": "monoclinic (P2₁/c)", "the_film's_energy_over_that_phase's_crystal_and_the_gases_meV_per_cation": {"r²SCAN+rVV10": -80.1, "r²SCAN": -65.1, "PBEsol": -82.2, "LDA": -208.0, "one-shot HSE06": -9.1}, "its_own_crystal's_part_of_that_meV_per_cation": {"r²SCAN+rVV10": 60.9, "r²SCAN": 79.8, "PBEsol": 78.7, "LDA": 54.7, "one-shot HSE06": 96.6}, "coverage": "10.69 × (H2O taken up) per nm²", "energy_of_the_change_from_the_bare_film_eV": {"for": "each (H2O taken up)", "r²SCAN+rVV10": -1.206, "r²SCAN": -1.056, "PBEsol": -1.019, "LDA": -1.378, "one-shot HSE06": -0.891, "methods_agree_on_the_sign": "yes"}}, "r²SCAN+rVV10_stress": {"about": "The film's stress beyond its crystal's, as the mean of its two faces. It's positive where a face would shrink, and x is along the cell's first axis.", "surface_stress_N_per_m": {"xx": -0.43, "yy": 2.28, "xy": 0.17}}, "levels_eV": {"the_top's_vacuum_over_the_bottom's": {"r²SCAN+rVV10": 0.01, "r²SCAN": 0.01, "PBEsol": 0.01, "LDA": 0.01}, "about_the_edges": "Against the vacuum beside each face. The film's own edges are its last filled and first empty levels, wherever in the film they lie. The crystal's edges are those of the bulk, placed by the mean potential at the middle layers' cations, so they leave out surface states and confinement.", "the_film's_own_edges": {"r²SCAN+rVV10": {"top": {"ionisation_energy": 7.4, "electron_affinity": 2.69}, "bottom": {"ionisation_energy": 7.39, "electron_affinity": 2.68}, "gap": 4.7}, "one-shot HSE06": {"top": {"ionisation_energy": 8.14, "electron_affinity": 2.21}, "bottom": {"ionisation_energy": 8.13, "electron_affinity": 2.2}, "gap": 5.93}}, "the_crystal's_edges": {"r²SCAN+rVV10": {"top": {"ionisation_energy": 7.41, "electron_affinity": 2.83}, "bottom": {"ionisation_energy": 7.4, "electron_affinity": 2.82}, "gap": 4.58}, "one-shot HSE06": {"top": {"ionisation_energy": 8.13, "electron_affinity": 2.34}, "bottom": {"ionisation_energy": 8.12, "electron_affinity": 2.33}, "gap": 5.79}}}, "r²SCAN+rVV10_structure": {"about": "Coordinations are Hoppe's effective ones, with their weighted bond lengths. An anion's charge is Bader's, with its hydrogens'. A face's anions are those down to 1.2 Å under its outer layer of cations.", "space_group_within_0.05_A": "P-1", "its_cut_leaves_two_like_faces": true, "the_crystal": {"coordination": 6.7, "bond_A": 2.156, "bader_charge_e": 2.69, "anions": ["8 O on 4 cations at 2.23 Å, -1.34 e"]}, "layers_of_cations_from_the_top": {"coordination": [6.0, 6.9, 6.7, 6.7, 6.7, 6.7, 7.0, 6.0], "bond_A": [2.119, 2.167, 2.159, 2.157, 2.156, 2.16, 2.168, 2.119], "bader_charge_e": [2.68, 2.7, 2.69, 2.69, 2.69, 2.69, 2.7, 2.68]}, "spacings_between_them_A": [1.618, 1.918, 1.714, 1.876, 1.717, 1.914, 1.621], "their_changes_from_the_crystal's_percent": [-10.0, 6.7, -4.7, 4.4, -4.5, 6.5, -9.8], "each_face's_anions_and_any_foreign_ones_inside": {"top": ["2 O on 3 cations at 2.09 Å, -1.30 e", "2 OH on 1 cation at 2.06 Å, -0.68 e", "2 OH on 3 cations at 2.32 Å, -0.71 e", "2 OH2 on 0 cations, +0.00 e"], "bottom": ["2 O on 3 cations at 2.10 Å, -1.30 e", "2 OH on 1 cation at 2.06 Å, -0.68 e", "2 OH on 3 cations at 2.32 Å, -0.71 e", "2 OH2 on 0 cations, +0.00 e"]}, "cell_A": [[5.204, 0.0, 0.0], [0.0, 7.189, 0.0], [0.0, 0.0, 31.8]], "fractional_positions": {"H": "0.6698 0.3328 0.7806; 0.6698 0.8328 0.7806; 0.0523 0.6368 0.7740; 0.0523 0.1368 0.7740; 0.3746 0.3561 0.7723; 0.3746 0.8561 0.7723; 0.6498 0.4853 0.7281; 0.6497 0.9853 0.7281; 0.8494 0.7642 0.2720; 0.8494 0.2642 0.2720; 0.1258 0.3926 0.2278; 0.1258 0.8927 0.2278; 0.4479 0.1126 0.2260; 0.4479 0.6126 0.2260; 0.8309 0.9164 0.2194; 0.8309 0.4164 0.2194", "O": "0.5378 0.4237 0.7741; 0.5378 0.9237 0.7741; 0.0461 0.7543 0.7594; 0.0461 0.2543 0.7594; 0.7495 0.5013 0.7014; 0.7495 0.0013 0.7013; 0.2427 0.5005 0.6939; 0.2427 0.0005 0.6939; 0.8160 0.7487 0.6420; 0.8160 0.2487 0.6420; 0.3230 0.2506 0.6398; 0.3230 0.7506 0.6398; 0.7084 0.9994 0.5851; 0.7084 0.4994 0.5851; 0.2069 0.5002 0.5844; 0.2069 0.0002 0.5844; 0.3021 0.7500 0.5284; 0.3021 0.2500 0.5284; 0.8018 0.2497 0.5282; 0.8018 0.7498 0.5282; 0.6941 0.5001 0.4719; 0.6941 0.0001 0.4719; 0.1939 0.4998 0.4717; 0.1939 0.9998 0.4717; 0.2896 0.2496 0.4156; 0.2896 0.7496 0.4156; 0.7882 0.7504 0.4150; 0.7882 0.2504 0.4150; 0.1749 0.9992 0.3603; 0.1749 0.4992 0.3603; 0.6818 0.5010 0.3581; 0.6818 0.0010 0.3581; 0.2559 0.7493 0.3062; 0.2559 0.2493 0.3062; 0.7492 0.2484 0.2987; 0.7492 0.7484 0.2987; 0.4535 0.4952 0.2407; 0.4536 0.9952 0.2407; 0.9625 0.8253 0.2260; 0.9624 0.3253 0.2260", "Zr": "0.0504 0.2507 0.6946; 0.0504 0.7507 0.6946; 0.5251 0.0011 0.6438; 0.5251 0.5011 0.6438; 0.0095 0.7503 0.5834; 0.0095 0.2503 0.5834; 0.5020 0.0000 0.5295; 0.5020 0.5000 0.5295; 0.9942 0.2498 0.4706; 0.9942 0.7498 0.4706; 0.4872 0.4996 0.4166; 0.4872 0.9996 0.4166; 0.9729 0.7487 0.3564; 0.9729 0.2487 0.3564; 0.4480 0.4992 0.3054; 0.4480 0.9992 0.3054"}}, "notes_on_the_results": {"doubts": ["Some of its molecules are on no cation, and can turn at little cost, so its levels and the vacuum's step are those of just one of many nearly tied arrangements.", "The bare film leaves this phase, so the energy of the change from it includes that, and is only rough. "]}, "run_times": ["a crystal's r²SCAN+rVV10 relaxation in VASP, with steps from PET-MAD, 2 runs (12 atoms): 274 to 305 s each on 16 vCPUs (AMD EPYC).", "a search of the faces with the learned potential PET-MAD, 6 runs (48 to 72 atoms): 190 to 1,324 s each on 16 vCPUs (AMD EPYC, Intel Xeon).", "a film's r²SCAN+rVV10 relaxation in VASP, with steps from PET-MAD, 16 runs (48 to 72 atoms): 285 to 2,186 s each on 16 vCPUs (AMD EPYC, Intel Xeon).", "relaxations with the learned potential PET-MAD, 7 runs (48 to 72 atoms): 37 to 116 s each on 8 vCPUs (AMD EPYC, Intel Xeon).", "a film's single points in VASP, in r²SCAN+rVV10, r²SCAN, PBEsol and the LDA, with Bader's charges by critic2, 2 runs (48 to 72 atoms): 654 to 966 s each on 16 vCPUs (AMD EPYC, Intel Xeon).", "a film's one-shot HSE06 single point in VASP, after one in r²SCAN+rVV10, 2 runs (48 to 72 atoms): 587 to 1,189 s each on 16 vCPUs (Intel Xeon).", "a crystal's single points in VASP, in r²SCAN+rVV10, r²SCAN, PBEsol and the LDA, with Bader's charges by critic2 (12 atoms): 193 s on 8 vCPUs (AMD EPYC).", "a crystal's one-shot HSE06 single point in VASP, after one in r²SCAN+rVV10, 3 runs (12 atoms): 183 to 250 s each on 8 vCPUs (AMD EPYC).", "a crystal's single points in VASP, in r²SCAN+rVV10, r²SCAN, PBEsol and the LDA, with Bader's charges by critic2, 2 runs (12 atoms): 155 to 179 s each on 16 vCPUs (AMD EPYC).", "a film's HSE06 single point in VASP, after one in r²SCAN+rVV10 (48 atoms): 3,158 s on 32 vCPUs (AMD EPYC).", "a crystal's HSE06 single point in VASP, after one in r²SCAN+rVV10 (12 atoms): 925 s on 32 vCPUs (AMD EPYC).", "a molecule's r²SCAN+rVV10 relaxation in VASP, and its single points in the other functionals (3 atoms): 457 s on 16 vCPUs (AMD EPYC)."]}